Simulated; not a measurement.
{"subject": "A step of wet etching: the Ge–Ge bond of GeH(SiH₃)₂–GeH₃, attacked in water by peracetic acid, as an oxidant, with 3 further water molecules", "context": "The cluster is a free molecule that stands for one site of SiGe, with no lattice to hold it. The etchant is met in mixtures of HF, H₂O₂ and acetic acid. Clusters and etchants are crossed systematically, so this needn't be a workable etch, and one step's rate isn't a film's etch rate.", "cluster_smiles": "[SiH3][GeH:1]([SiH3])[GeH3:2]", "etchant_smiles": "[OH:3][O:4]C(C)=O", "numbered_atoms": "1 is the centre, 2 leaves it, and 3 or an atom like it attacks, and parts from 4. Protons on N, O, S and halogens are free to move, so the names are of the starting forms.", "total_charge": 0, "method": {"search": "A learned potential (OrbMol-v2), with a correction for the solvent that we fitted to DFT, searched at random for the complexes, intermediates and saddles, with protons passing directly or by way of the other molecules. It kept only paths on which the named etchant breaks the named bond, though a water may bind the centre too, and which leave the cluster's other bonds whole. So an attack by another of the molecules, on another bond or on a capping group may be faster. Most of that search ran on a quicker network that we taught to copy the potential, which then refined the lowest. A further search sought only a 1,2-shift, in which the oxidant's O binds one end of the bond, and the other end moves on to it as the oxidant splits. All structures are closed shells, so no path by way of radicals, or of the solid's own electrons and holes, was searched.", "structures_and_vibrations": "B3LYP-D4 in PySCF, in a C-PCM continuum of water with SMD's radii (but at least 2 Å for metals), then converged the lowest candidates, followed each saddle downhill to both its ends by relaxations in short steps, and gave the vibrations, by differences of its forces. Its basis is def2-SVP on H to F, and def2-TZVP on heavier atoms without the main groups' f functions, with diffuse functions on N, chalcogens and halogens. Every structure, vibration and energy here is from DFT or beyond. ", "energies": "Final energies are single points by PySCF, in the def2-TZVPD basis with density fitting, in SMD's continuum of water at 25 °C, with SMD18's radii for Br and I and at least 2 Å for each metal. Elements past Kr have def2's scalar-relativistic core potentials, and there is no other relativity, no spin–orbit coupling and no counterpoise correction. The second continuum is C-PCM, with 1.2 times the van der Waals radii (1.32 Å for H, and at least 2.4 Å for metals) and no surface tensions. The values in a vacuum are on the same structures. There most ions with two or more negative charges don't bind their last electrons, which only the basis holds in. CCSD(T) is a composite estimate of its basis limit in a vacuum, with ωB97M-V's solvation energy added: Hartree–Fock in quadruple zeta, MP2's correlation extrapolated from triple and quadruple zeta (both by PySCF), and Psi4's DLPNO-CCSD(T) less its local MP2 in triple zeta, with its normal cut-offs, but for a tight one on pairs and looser ones on triples. The bases are jun-cc-pV(n+d)Z for H, B to F and Al to Cl, cc-pwCVnZ for the d block, and aug-cc-pwCVnZ less its highest diffuse shell for the heavier p block, with core potentials from Cu on. The d block's outer cores and the heavier p block's d shells are correlated, and other cores are frozen. On 14 small reactions of ours, the local approximation was 0.014 eV (0.6% of their mean size) from canonical CCSD(T) on average, and at most 0.04 eV (3%), and bound every complex a little too weakly.", "charges_and_bond_orders": "Charges, Wiberg's bond orders (both in intrinsic atomic orbitals) and frontier levels are ωB97M-V's in SMD. Atoms are numbered by their lines in that point's own structure, and angles are in degrees.", "free_energies": "A free energy adds to each method's energy the zero-point and thermal terms of a rigid rotor and harmonic oscillator, with Grimme's free-rotor entropy for soft modes, at 1 mol/L. Each state is the lowest arrangement that was found for it, with no symmetry number or entropy of conformers, so values are for one bond. Changes of conformer and of hydrogen bonds, the moves of protons away from an intermediate's centre or within the reactants' and products' complexes, and a metal's uptake of water are all taken to be fast.", "barriers_and_rates": "The barrier is the largest rise in free energy along the path, from the separate reactants, their complex, or any intermediate that is reached before that rise's top. B3LYP-D4, with estimated thermal terms, judges which minima off the path are so reached. But where such a minimum seemed deep enough to raise the barrier, and its way in lay within about 30 kJ/mol of that top, ωB97M-V at 25 °C settles it for all methods. Every method's barrier is along the path that is lowest by ωB97M-V, which needn't be its own lowest. Rates are Eyring's, with no tunnelling or recrossing. The continuum is that of pure water at 25 °C at every temperature, which is a rough stand-in for a hot or concentrated bath, and its own entropy is counted in the energy. Bringing molecules together costs a gas's entropy here, so a barrier from the separate reactants probably grows too fast with temperature, by roughly 15 kJ/mol in 100 K, and these rates give no reliable activation energy."}, "known_errors": "These calculations missed their check against measurements, in every method. On 31 measured rates of molecules in water, ωB97M-V's barriers are 13 kJ/mol (17%) off on average, which is over a hundredfold in rate. It orders 49 of 53 clearly different pairs of molecules' rates rightly, but its differences are about as far off as the measured ones are large. Against 19 etch rates of Si, Ge and their compounds, each taken as one site's barrier, it's 27 kJ/mol (30%) off, and orders only 16 of 21 clear pairs rightly, so it doesn't predict selectivities. Its 22 activation energies are 30 kJ/mol (51%) too low on average. No molecule tested an oxidation, fluoride's attack on Si, or any bond of Si or Ge but Si–O, and nothing tested HfO₂, ZrO₂, a low-k film or any III–V compound but AlN. For bonds of Ge, ωB97M-V rightly makes SiGe slower than Si in TMAH, but with a barrier 40 kJ/mol (46%) too high. That of Ge in H₂O₂ is 57 (83%) too high, which wrongly makes it slower than Si there, though it really etches far faster. In our oxidations by peroxides, ωB97M-V is on average 14 kJ/mol (about 12% of the barrier) above CCSD(T) at 100 highest saddles whose O–O is over 1.7 Å, by up to 49, but on average level with it at 292 shorter ones. So a barrier with a long O–O is probably too high, and its choice between two mechanisms with unlike O–O lengths is unreliable. The products' complex is the lowest oxidised form that was found, which may lie further steps beyond the last saddle. In our own tests, three new searches in place of the one, with an earlier and less thorough way of following them up, moved 102 barriers by 4 kJ/mol (6%) on average, 13 of them by over 10, and by at most 26. Converging and vibrating the structures again in a triple-zeta basis on every atom moved 21 smaller cases' barriers by 1.2 kJ/mol (1.4%) on average, and by at most 4. The forces leave out the grid's response. Adding it, on a finer grid, moved 34 structures' free energies by 0.3 kJ/mol on average (0.4% of a typical barrier), and by at most 3.", "separate_reactants": {"about": "The zero of every level is the cluster alone at 1 mol/L, and the etchant together with its waters at 1 mol/L, each in the continuum.", "cluster": {"centre": "Ge2", "centre's_charge": -0.08, "centre's_neighbours": [{"atoms": "Ge2–Ge4", "group": "GeH₃, which leaves", "length_ang": 2.44, "bond_order": 0.99, "charge": 0.29}, {"atoms": "Ge2–Si1", "group": "SiH₃", "length_ang": 2.39, "bond_order": 0.99, "charge": 0.45, "angle_from_the_leaving_atom": 110}, {"atoms": "Ge2–Si3", "group": "SiH₃", "length_ang": 2.39, "bond_order": 0.99, "charge": 0.45, "angle_from_the_leaving_atom": 110}, {"atoms": "Ge2–H8", "group": "H", "length_ang": 1.547, "bond_order": 0.96, "charge": -0.06, "angle_from_the_leaving_atom": 109}], "highest_filled_eV": -9.432, "lowest_empty_eV": 1.057}, "etchant_with_its_waters": {"molecules": "C₂H₄O₃ + 3 H₂O", "highest_filled_eV": -11.032}}, "mechanism": "oxidation in one step", "lowest_path_found": [{"point": "the reactants' complex", "molecules": "C₂H₄O₃ + Ge₂Si₂H₁₀ + 3 H₂O", "free_energy_at_25_C_kJ_per_mol": {"ωB97M-V": 20.6, "PBE0-D3(BJ)": 19.7, "r²SCAN-D4": 22.4, "LC-ωPBE-D3(BJ)": 18.2, "ωB97M-V in C-PCM": 37.0}, "energy_without_thermal_terms_by_ωB97M-V_kJ_per_mol": -34.7, "centre": "Ge2", "centre's_charge": -0.08, "centre's_neighbours": [{"atoms": "Ge2–Ge4", "group": "GeH₃, which leaves", "length_ang": 2.442, "bond_order": 0.99, "charge": 0.29}, {"atoms": "Ge2–Si1", "group": "SiH₃", "length_ang": 2.39, "bond_order": 0.99, "charge": 0.45, "angle_from_the_leaving_atom": 110}, {"atoms": "Ge2–Si3", "group": "SiH₃", "length_ang": 2.388, "bond_order": 1.0, "charge": 0.44, "angle_from_the_leaving_atom": 110}, {"atoms": "Ge2–H16", "group": "H", "length_ang": 1.541, "bond_order": 0.96, "charge": -0.06, "angle_from_the_leaving_atom": 108}]}, {"point": "saddle 1", "what": "Between the two ends of its descents, Ge2–O5 forms, Ge4–O5 forms, Ge2–Ge4 breaks, O5–O6 breaks and H28 moves from O5 to O10.", "unstable_mode_per_cm": "500i", "that_mode_mostly_changes": ["O5–O6", "Ge2–O5", "Ge4–O5"], "free_energy_at_25_C_kJ_per_mol": {"ωB97M-V": 151.3, "PBE0-D3(BJ)": 131.5, "r²SCAN-D4": 94.1, "LC-ωPBE-D3(BJ)": 178.6, "ωB97M-V in C-PCM": 165.6}, "energy_without_thermal_terms_by_ωB97M-V_kJ_per_mol": 106.8, "centre": "Ge2", "centre's_charge": 0.02, "centre's_neighbours": [{"atoms": "Ge2–Ge4", "group": "GeH₃(O), which leaves", "length_ang": 2.587, "bond_order": 0.72, "charge": 0.38}, {"atoms": "Ge2–Si1", "group": "SiH₃", "length_ang": 2.39, "bond_order": 0.98, "charge": 0.46, "angle_from_the_leaving_atom": 133}, {"atoms": "Ge2–Si3", "group": "SiH₃", "length_ang": 2.418, "bond_order": 0.93, "charge": 0.42, "angle_from_the_leaving_atom": 94}, {"atoms": "Ge2–O5", "group": "OH(Ge)(O)", "length_ang": 2.414, "bond_order": 0.22, "charge": -0.42, "hydrogen_bonds_accepted": 0, "angle_from_the_leaving_atom": 59}, {"atoms": "Ge2–H16", "group": "H", "length_ang": 1.545, "bond_order": 0.96, "charge": -0.05, "angle_from_the_leaving_atom": 102}], "other_changing_bonds": [{"atoms": "Ge4–O5", "length_ang": 2.462, "bond_order": 0.2}, {"atoms": "O5–O6", "length_ang": 1.761, "bond_order": 0.62}, {"atoms": "O5–H28", "length_ang": 1.024, "bond_order": 0.67}], "other_imaginary_modes_counted_as_real_per_cm": ["27i"]}, {"point": "the products' complex", "molecules": "Ge₂Si₂H₁₀O + C₂H₄O₂ + 3 H₂O", "free_energy_at_25_C_kJ_per_mol": {"ωB97M-V": -321.2, "PBE0-D3(BJ)": -306.6, "r²SCAN-D4": -310.6, "LC-ωPBE-D3(BJ)": -320.1, "ωB97M-V in C-PCM": -306.3}, "energy_without_thermal_terms_by_ωB97M-V_kJ_per_mol": -383.3, "centre": "Ge2", "centre's_charge": 0.46, "centre's_neighbours": [{"atoms": "Ge2–Ge4", "group": "GeH₃(O), which leaves", "length_ang": 3.232, "bond_order": 0, "charge": 0.81}, {"atoms": "Ge2–Si1", "group": "SiH₃", "length_ang": 2.4, "bond_order": 0.97, "charge": 0.43}, {"atoms": "Ge2–Si3", "group": "SiH₃", "length_ang": 2.398, "bond_order": 0.97, "charge": 0.44}, {"atoms": "Ge2–O5", "group": "O(Ge)", "length_ang": 1.848, "bond_order": 0.7, "charge": -0.89, "hydrogen_bonds_accepted": 2}, {"atoms": "Ge2–H16", "group": "H", "length_ang": 1.549, "bond_order": 0.94, "charge": -0.08}]}], "barrier": {"at_25_C_kJ_per_mol": {"ωB97M-V": 151.3, "PBE0-D3(BJ)": 131.5, "r²SCAN-D4": 94.1, "LC-ωPBE-D3(BJ)": 178.6, "ωB97M-V in C-PCM": 165.6}, "range_over_the_methods_kJ_per_mol": 84.5, "that_range_as_percent_of_ωB97M-V's_barrier": 56, "by_ωB97M-V_it_runs": "from the separate reactants to saddle 1", "its_parts_by_ωB97M-V_kJ_per_mol": {"energy_in_a_vacuum": 132.6, "the_continuum": -25.7, "zero_point_energy": -3.6, "thermal_enthalpy": 5.6, "minus_T_times_entropy": 42.4}, "the_same_rise_by_the_structures'_B3LYP-D4_kJ_per_mol": 120.1}, "rates": [{"celsius": 25, "barrier_by_ωB97M-V_kJ_per_mol": 151.3, "log10_of_the_rate_per_second_with_1_mol_per_L_of_etchant": {"ωB97M-V": -13.7, "PBE0-D3(BJ)": -10.2, "r²SCAN-D4": -3.7, "LC-ωPBE-D3(BJ)": -18.5, "ωB97M-V in C-PCM": -16.2}, "log10_of_the_dilute_rate_constant_from_the_separate_reactants_by_ωB97M-V_L_per_mol_s": -13.7}, {"celsius": 80, "barrier_by_ωB97M-V_kJ_per_mol": 159.7, "log10_of_the_rate_per_second_with_1_mol_per_L_of_etchant": {"ωB97M-V": -10.8, "PBE0-D3(BJ)": -7.8, "r²SCAN-D4": -2.3, "LC-ωPBE-D3(BJ)": -14.8, "ωB97M-V in C-PCM": -12.9}}], "rival_saddles": [{"between_the_same_states_as": "saddle 1", "point": "saddle 2", "what": "Between the two ends of its descents, Ge2–O5 forms, Ge4–O5 forms, Ge2–Ge4 breaks and O5–O6 breaks.", "unstable_mode_per_cm": "526i", "that_mode_mostly_changes": ["O5–O6", "Ge2–O5", "Ge4–O5"], "free_energy_at_25_C_kJ_per_mol": {"ωB97M-V": 155.7, "PBE0-D3(BJ)": 135.2, "r²SCAN-D4": 98.5, "LC-ωPBE-D3(BJ)": 183.8, "ωB97M-V in C-PCM": 167.0}, "energy_without_thermal_terms_by_ωB97M-V_kJ_per_mol": 104.5, "centre": "Ge2", "centre's_charge": -0.01, "centre's_neighbours": [{"atoms": "Ge2–Ge4", "group": "GeH₃(O), which leaves", "length_ang": 2.594, "bond_order": 0.71, "charge": 0.4}, {"atoms": "Ge2–Si1", "group": "SiH₃", "length_ang": 2.386, "bond_order": 0.98, "charge": 0.47, "angle_from_the_leaving_atom": 130}, {"atoms": "Ge2–Si3", "group": "SiH₃", "length_ang": 2.399, "bond_order": 0.97, "charge": 0.45, "angle_from_the_leaving_atom": 100}, {"atoms": "Ge2–O5", "group": "OH(Ge)(O)", "length_ang": 2.577, "bond_order": 0.19, "charge": -0.41, "hydrogen_bonds_accepted": 0, "angle_from_the_leaving_atom": 54}, {"atoms": "Ge2–H16", "group": "H", "length_ang": 1.551, "bond_order": 0.95, "charge": -0.05, "angle_from_the_leaving_atom": 93}], "other_changing_bonds": [{"atoms": "Ge4–O5", "length_ang": 2.337, "bond_order": 0.24}, {"atoms": "O5–O6", "length_ang": 1.755, "bond_order": 0.62}]}], "net_reaction": {"about": "That bond's reaction with the neutral reagent, between separate molecules in the continuum with no explicit water, each at 1 mol/L but for water, which is pure. The path's own products may differ from these, as by taking up water. Against eight measured equilibria, ωB97M-V's net reactions are 28 kJ/mol (109%) too favourable for the four in which HF replaces a borate's OH, and 6 (47%) off on average for the rest.", "smiles": "CC(=O)OO + [SiH3][GeH]([SiH3])[GeH3] >> CC(=O)O + [SiH3][GeH]([SiH3])[O][GeH3]", "free_energy_at_25_C_kJ_per_mol": {"ωB97M-V": -333.1, "PBE0-D3(BJ)": -314.9, "r²SCAN-D4": -316.9, "LC-ωPBE-D3(BJ)": -332.0, "CCSD(T)": -335.2, "ωB97M-V in C-PCM": -326.1}, "energy_without_thermal_terms_by_ωB97M-V_kJ_per_mol": -337.1}, "starts_in_the_search": 12024, "doubts": ["Some of these results are doubtful; see the notes after them."], "series": ["GeH–GeH₃, with SiH₃ or GeH₃ on the centre, in which what changes is the number of GeH₃ groups on the centre", "GeH(SiH₃)₂–GeH₃ with each etchant"], "structures_ang": {"the separate cluster": ["Si 0.939 -1.906 0.818", "Ge -0.486 -0.023 0.448", "Si 0.721 2.012 0.784", "Ge -1.411 -0.095 -1.809", "H 0.193 -3.178 0.631", "H 1.500 -1.887 2.195", "H 2.068 -1.877 -0.148", "H -1.654 -0.079 1.461", "H 1.845 2.096 -0.185", "H -0.163 3.190 0.580", "H 1.283 2.078 2.159", "H -2.207 -1.397 -2.033", "H -0.274 -0.036 -2.849", "H -2.354 1.102 -2.052"], "the reactants' complex": ["Si 0.750 -0.571 -3.582", "Ge -0.123 0.369 -1.565", "Si -2.129 -0.757 -0.925", "Ge -0.553 2.754 -1.864", "O 1.751 -0.366 2.823", "O 2.115 -1.186 1.709", "C 1.108 -1.974 1.274", "C 1.569 -2.848 0.150", "O -0.009 -1.968 1.752", "O 1.501 1.992 1.719", "O -1.489 -0.139 3.256", "O -1.173 2.254 1.984", "H 1.036 -2.020 -3.412", "H -0.237 -0.415 -4.684", "H 2.009 0.111 -3.984", "H 0.942 0.205 -0.463", "H -1.924 -2.226 -0.839", "H -2.627 -0.262 0.383", "H -3.176 -0.496 -1.950", "H 0.738 3.573 -1.662", "H -1.610 3.258 -0.858", "H -1.087 3.028 -3.286", "H 1.672 0.549 2.385", "H 2.579 -2.586 -0.190", "H 0.852 -2.753 -0.678", "H 1.554 -3.893 0.499", "H 0.518 2.143 1.761", "H 1.696 1.904 0.773", "H -2.378 -0.516 3.170", "H -1.605 2.221 1.116", "H -1.368 1.380 2.409", "H -0.903 -0.766 2.778"], "saddle 1": ["Si 2.257 0.586 0.083", "Ge 0.879 -0.047 -1.764", "Si 2.122 -1.575 -3.168", "Ge -1.327 -1.386 -1.941", "O -0.940 0.337 -0.225", "O -1.668 1.330 1.033", "C -1.910 2.531 0.564", "C -2.425 3.463 1.643", "O -1.726 2.886 -0.594", "O -0.529 -1.456 1.636", "O 0.022 0.721 3.308", "O 1.241 -3.281 0.550", "H 1.674 1.764 0.771", "H 3.603 0.947 -0.438", "H 2.411 -0.528 1.048", "H 0.551 1.220 -2.584", "H 1.511 -1.654 -4.519", "H 2.099 -2.926 -2.549", "H 3.537 -1.132 -3.296", "H -1.804 -2.258 -0.773", "H -2.436 -0.481 -2.496", "H -0.854 -2.341 -3.072", "H -0.150 -0.909 2.355", "H -1.563 4.034 2.026", "H -2.884 2.919 2.478", "H -3.143 4.166 1.199", "H 0.169 -2.083 1.334", "H -0.767 -0.385 0.480", "H -0.586 1.112 2.651", "H -0.470 0.740 4.143", "H 2.143 -2.930 0.492", "H 0.963 -3.380 -0.375"], "the products' complex": ["Si 1.560 -2.829 -0.985", "Ge -0.692 -2.008 -1.099", "Si -1.121 -0.216 -2.634", "Ge -1.976 -2.388 1.842", "O -1.096 -1.382 0.592", "O 0.331 2.718 -0.129", "C 1.418 2.355 -0.579", "C 2.134 3.077 -1.684", "O 2.055 1.287 -0.143", "O -0.751 1.453 3.330", "O 1.001 -0.073 1.771", "O -1.874 1.278 0.804", "H 1.884 -3.550 -2.243", "H 2.511 -1.704 -0.809", "H 1.688 -3.762 0.164", "H -1.686 -3.173 -1.332", "H -2.477 0.340 -2.402", "H -0.111 0.858 -2.490", "H -1.045 -0.773 -4.009", "H -1.187 -3.696 2.012", "H -3.392 -2.639 1.301", "H -1.962 -1.514 3.102", "H 0.272 -0.595 1.353", "H 2.168 2.422 -2.569", "H 1.615 4.010 -1.936", "H 3.173 3.285 -1.387", "H -1.281 1.474 2.496", "H -0.503 2.376 3.492", "H 0.530 0.502 2.417", "H -1.092 1.744 0.438", "H -1.660 0.324 0.695", "H 1.568 0.801 0.620"], "saddle 2": ["Si -0.498 -1.459 -2.812", "Ge 0.951 0.395 -2.417", "Si 3.271 -0.211 -2.489", "Ge 0.978 2.089 -0.454", "O -0.464 0.260 -0.267", "O -1.701 -0.319 0.835", "C -2.873 0.153 0.469", "C -3.966 -0.246 1.439", "O -3.071 0.858 -0.513", "O 1.153 -1.541 0.768", "O -0.539 1.023 3.097", "O 1.720 -0.533 3.226", "H -0.304 -2.491 -1.765", "H -0.192 -2.065 -4.137", "H -1.910 -1.007 -2.813", "H 0.638 1.495 -3.464", "H 4.134 0.981 -2.297", "H 3.594 -0.849 -3.793", "H 3.541 -1.186 -1.400", "H 2.078 2.922 -1.184", "H 1.554 1.679 0.907", "H -0.278 2.964 -0.347", "H 0.186 -0.424 0.122", "H -4.913 -0.348 0.892", "H -3.726 -1.173 1.974", "H -4.069 0.568 2.175", "H 1.976 -1.645 0.267", "H 1.429 -1.225 1.668", "H -0.261 1.883 2.743", "H 0.917 0.044 3.278", "H 1.622 -1.173 3.947", "H -0.977 0.581 2.343"]}, "notes_on_the_results": {"doubts": ["The structures' own method gives a barrier 31 kJ/mol lower, so ωB97M-V's own saddle may lie elsewhere."]}, "run_times": ["search by a learned potential (OrbMol-v2) plus a model of solvation, 3 runs (32 atoms): 382 to 1,188 s each on 32 vCPUs (AMD EPYC, Intel Xeon).", "convergence of saddles, with the descents to their ends, by B3LYP-D4 in C-PCM water, in PySCF, 3 runs (32 atoms): 1,454 to 2,381 s each on 16 vCPUs (AMD EPYC, Intel Xeon).", "relaxation of the lowest candidates by B3LYP-D4 in C-PCM water, in PySCF, 2 runs (32 atoms): 694 to 1,304 s each on 16 vCPUs (AMD EPYC, Intel Xeon).", "vibrations by B3LYP-D4 in C-PCM water, in PySCF, 4 runs (32 atoms): 1,139 to 2,570 s each on 32 vCPUs (AMD EPYC).", "def2-TZVPD single points in PySCF, in four functionals in SMD water, and in ωB97M-V also in C-PCM and a vacuum, 5 runs (32 atoms): 804 to 1,174 s each on 8 vCPUs (AMD EPYC).", "search by a learned potential (OrbMol-v2) plus a model of solvation, 4 runs (14 to 18 atoms): 28 to 634 s each on 16 vCPUs (AMD EPYC).", "relaxation of the lowest candidates by B3LYP-D4 in C-PCM water, in PySCF, 4 runs (8 to 18 atoms): 30 to 246 s each on 4 vCPUs (AMD EPYC).", "vibrations by B3LYP-D4 in C-PCM water, in PySCF, 3 runs (14 to 18 atoms): 140 to 214 s each on 16 vCPUs (AMD EPYC, Intel Xeon).", "search by a learned potential (OrbMol-v2) plus a model of solvation, 2 runs (8 to 9 atoms): 22 to 279 s each on 4 vCPUs (AMD EPYC).", "vibrations by B3LYP-D4 in C-PCM water, in PySCF, 2 runs (8 to 9 atoms): 50 to 58 s each on 4 vCPUs (AMD EPYC).", "relaxation of the lowest candidates by B3LYP-D4 in C-PCM water, in PySCF (15 atoms): 208 s on 8 vCPUs (Intel Xeon).", "def2-TZVPD single points in PySCF, in four functionals in SMD water, and in ωB97M-V also in C-PCM and a vacuum, 5 runs (8 to 18 atoms): 44 to 325 s each on 4 vCPUs (AMD EPYC, Intel Xeon)."]}